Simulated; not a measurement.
{"formula": "Tb4GaSbS9", "space_group": "Aea2", "property": "relaxed structure and ground state", "method": {"name": "PBEsol", "program": "VASP 6.6.1", "in_general": "The crystal is relaxed with density functional theory in VASP, a plane-wave PAW code, using PBEsol, a GGA functional, with spin. DFT starts from a learned potential's guess (PET-MAD or PET-OMat) where that lies near the starting structure, and from the starting structure too where the guess goes far. A few collinear magnetic orders are tried wherever a moment survives, and the relaxation keeps the starting symmetry unless such an order lowers it. All this is at 0 K, for perfectly ordered crystals, without zero-point energy, spin–orbit coupling, a Hubbard U or long-range dispersion forces. VASP gives the energies, forces and stresses, and our own optimiser moves the atoms and the cell, with the stress corrected for the finite cutoff.", "caveats": ["Holding 4f in the core can leave false steps in formation energy against La and Lu, which keep it in the valence. We haven't measured them in PBEsol. A frozen 4f shell overstates the lanthanides' contraction. In our r²SCAN tests against measured cells, insulators' volumes were typically 2% too large with Pr or Nd and 1 to 2% too small with Dy to Tm, against 0.5% too large with Y, La or Lu.", "Our PAW files hold the 4f electrons of Tb in the core, as those of a trivalent ion, so its 4f moments and levels are left out unless a method treats that shell by name."]}, "notes": ["Tb is calculated as trivalent, with its 4f electrons held in the core, so their moment and levels are left out.", "Holding 4f in the core can leave false steps in formation energy against La and Lu, which keep it in the valence. We haven't measured them in PBEsol. A frozen 4f shell overstates the lanthanides' contraction. In our r²SCAN tests against measured cells, insulators' volumes were typically 2% too large with Pr or Nd and 1 to 2% too small with Dy to Tm, against 0.5% too large with Y, La or Lu."], "structure": {"cell": {"a": 13.385, "b": 13.648, "c": 13.955}, "sites": [["Tb", "8b", 0.1013, 0.1737, 0], ["Tb", "8b", 0.1033, 0.109, 0.4517], ["Tb", "8b", 0.1838, 0.1663, 0.7192], ["Tb", "8b", 0.1848, 0.3912, 0.4921], ["Ga", "8b", 0.0914, 0.3947, 0.2281], ["Sb", "8b", 0.113, 0.416, 0.7619], ["S", "4a", 0, 0, 0.0077], ["S", "4a", 0, 0, 0.6329], ["S", "8b", 0.0106, 0.1978, 0.8219], ["S", "8b", 0.0673, 0.2531, 0.5774], ["S", "8b", 0.0822, 0.0946, 0.254], ["S", "8b", 0.1004, 0.4069, 0.9384], ["S", "8b", 0.1916, 0.3013, 0.1322], ["S", "8b", 0.198, 0.4891, 0.3175], ["S", "8b", 0.2433, 0.2343, 0.3859], ["S", "8b", 0.2473, 0.0577, 0.0722]], "relaxed_in": "PBEsol", "starting_structure": "a measured one from the Crystallography Open Database", "before_relaxation": {"space_group": "Aea2", "cell": {"a": 13.53, "b": 13.85, "c": 14.05}, "sites": [["Tb", "8b", 0.1008, 0.1716, 0], ["Tb", "8b", 0.1036, 0.1113, 0.4472], ["Tb", "8b", 0.1824, 0.1658, 0.7167], ["Tb", "8b", 0.1864, 0.3908, 0.4897], ["Ga", "8b", 0.0919, 0.3949, 0.2266], ["Sb", "8b", 0.1129, 0.4203, 0.7594], ["S", "4a", 0, 0, 0.0079], ["S", "4a", 0, 0, 0.6345], ["S", "8b", 0.0088, 0.1957, 0.8211], ["S", "8b", 0.0681, 0.2531, 0.5738], ["S", "8b", 0.0814, 0.0941, 0.2491], ["S", "8b", 0.0994, 0.4105, 0.9327], ["S", "8b", 0.1901, 0.3014, 0.1312], ["S", "8b", 0.1971, 0.4887, 0.3149], ["S", "8b", 0.2458, 0.2342, 0.3837], ["S", "8b", 0.2489, 0.0573, 0.0688]]}}, "values": {"volume_Å3_per_atom": 21.24, "density_g_per_cm3": 5.81, "formation_energy_eV_per_atom": -1.611, "band_gap_eV": 2.09, "least_direct_gap_eV": 2.15, "magnetic_order_without_4f_moments": "none"}, "measured": ["Measured at an unlisted temperature: a = 13.530 Å, b = 13.850 Å and c = 14.050 Å (Chen et al., Journal of the American Chemical Society, 2011; COD 4105842). The relaxed volume is 3.2% smaller. In the measured cell, the relaxed fractional coordinates put every atom within 0.07 Å of its measured place."], "notes_on_the_results": {"notes": ["Relaxed Tb₄GaSbS₉: space group Aea2, 60 atoms in the primitive cell, 21.24 Å³ per atom, 5.81 g/cm³", "Neighbours: Tb1 has 7 S (6 at 2.69 to 2.81 and 1 at 3.30 Å) [2 more S at 3.71 to 3.81 Å]. Tb2 has 9 S (6 at 2.68 to 2.78 and 3 at 3.24 to 3.64 Å). Tb3 has 8 S (6 at 2.69 to 2.79 and 2 at 3.32 to 3.56 Å). Tb4 has 7 S at 2.67 to 2.98 Å [1 more S at 3.74 Å]. Ga has 4 S at 2.27 to 2.31 Å [GaS₄ tetrahedron, angles 106 to 112°]. Sb has 4 S (2 at 2.47, 1 at 2.62 and 1 at 2.83 Å) [SbS₄, all to one side, with angles of 79 to 157°; 2 more S at 3.38 to 3.46 Å]. S1 has 4 Tb (2 at 2.73 and 2 at 2.89 Å). S2 has 2 Ga at 2.31 Å (110° apart) and 4 Tb (2 at 3.24 and 2 at 3.56 Å). S3 has 1 Ga at 2.27 Å and 3 Tb (1 at 2.76, 1 at 2.79 and 1 at 3.54 Å). S4 and S9 have 4 Tb at 2.68 to 2.78 Å. S5 has 2 Sb at 2.47 and 2.62 Å and 2 Tb at 2.78 and 3.32 Å. S6 has 1 Sb at 2.47 Å and 4 Tb at 2.74 to 3.30 Å. S7 has 1 Ga at 2.28 Å and 3 Tb (1 at 2.77, 1 at 2.81 and 1 at 2.84 Å). S8 has 1 Ga at 2.29 Å, 2 Tb at 2.78 and 2.79 Å and 1 Sb at 2.83 Å. S10 has 4 Tb (1 at 2.67, 1 at 2.69 and 2 at 2.71 Å). The shortest Tb–Sb distance is 3.59 Å, Ga–Ga 3.77 Å, Tb–Ga 3.78 Å, Sb–Sb 3.80 Å, Tb–Tb 3.93 Å and Ga–Sb 3.99 Å.", "Formation energy: −1.611 eV per atom, from hcp Tb (space group P6_3/mmc), α-Ga (space group Cmce), rhombohedral Sb (space group R-3m) and orthorhombic S₈ (space group Fddd).", "Magnetism: no moments survive from a start with parallel spins. Tb's 4f moment is left out, since its 4f electrons are held in the core.", "Band gap (PBEsol): 2.09 eV, indirect, from a point near k = (0.33, 0, 0) to the zone-boundary point k = (0, 0, 1). The least direct gap is 2.15 eV, at a point near k = (0.22, 0, 0). Here k is in the reciprocal axes of the conventional cell."]}, "run_times": {"this_calculation": ["The learned potential PET-OMat, first guess at the structure, which DFT may not use (60 atoms): 9 s on 4 vCPUs (AMD EPYC).", "VASP, PBEsol single point, 2 runs (60 atoms): 6.0 min (4 k-points, spin-polarised, light settings) and 6.7 min (3×3×3 k-mesh) on 32 vCPUs.", "The learned potential PET-OMat, finite-difference Hessian to precondition DFT's relaxation (60 atoms): 21 s on 4 vCPUs (Intel Xeon).", "VASP, PBEsol relaxation (60 atoms, 4 k-points, 4 steps): 14 min on 32 vCPUs (AMD EPYC).", "VASP, PBEsol single point with band energies (60 atoms, 8 k-points, bands at 78 k-points): 66 min on 32 vCPUs (Intel Xeon).", "Together these used 50 vCPU-hours."]}}